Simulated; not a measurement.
{"formula": "ZrTiIr", "space_group": "Pnma", "property": "plasma frequency and Fermi velocity", "method": {"name": "r²SCAN", "program": "The DFT code and BoltzTraP2 26.3.1", "known_error": "In our tests on 28 metals, its plasma frequencies missed the measured ones by 13% in the median and were mostly too high, most of all in the magnets Fe and FeSn, at 1.7 and 2.6 times the measured."}, "notes": ["BoltzTraP2 interpolated the bands from 420 irreducible k-points. The sums over the Fermi surface are at 300 K, without spin–orbit coupling. The plasma frequency is Drude's, unscreened. All electrons are taken to have one mean free path λ, which isn't calculated. Correlations that make electrons heavier are left out."], "structure": {"cell": {"a": 6.536, "b": 4.317, "c": 7.812}, "sites": [["Zr", "4c", 0.0099, 0.25, 0.1814], ["Ti", "4c", 0.1473, 0.25, 0.5775], ["Ir", "4c", 0.2602, 0.25, 0.91]], "relaxed_in": "r²SCAN", "starting_structure": "a guess, made by putting other elements into another crystal's structure, and relaxing or resizing it with learned potentials"}, "values": {"plasma_frequency_eV": 2.84, "rms_fermi_velocity_1e5_m_per_s": 2.77, "resistivity_times_mean_free_path_1e-16_ohm_m2": 20.7, "lowest_plasma_frequency_eV": 2.74, "highest_plasma_frequency_eV": 2.96, "resistivity_times_mean_free_path_along_best_axis_1e-16_ohm_m2": 19.3, "resistivity_times_mean_free_path_along_worst_axis_1e-16_ohm_m2": 23.2}, "ground_state": {"method": "r²SCAN", "program": "dft", "energy_above_hull_meV_per_atom": 24, "magnetic_order": "none"}, "notes_on_the_results": {"notes": ["The plasma frequency is 2.96 eV along a, 2.81 along b and 2.74 along c, with a root mean square of 2.84. On their own k-mesh, these sums have 0.74 states per eV and atom at the Fermi level.", "The resistivity times λ is 19.3 × 10⁻¹⁶ Ω m² along a, 19.9 along c and 23.2 along b, with a harmonic mean of 20.7.", "The remaining notes are on the crystal's structure and ground state.", "The crystal lies 24 meV per atom above another structure of this formula, one from Alexandria in space group Imma."]}, "run_times": {"this_property": ["r²SCAN single point with band energies, 5 runs (12 atoms, 210 k-points): from 16 s (bands at 69 k-points) to 44 s (bands at 420 k-points) on 16 vCPUs (Intel Xeon), summing to 2.3 min.", "BoltzTraP2, band interpolation and Boltzmann transport, 3 runs (12 atoms, 9 bands): from 3 s (69 irreducible k-points) to 3 s (420 irreducible k-points) on 4 vCPUs (AMD EPYC), summing to 9 s.", "Together these used 37 vCPU-minutes."]}}